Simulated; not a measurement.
{"film": "amorphous In–Ga–Zn oxide (In:Ga:Zn = 2:3:1)", "defect": "an oxygen vacancy", "method": "Plane-wave PAW DFT in VASP 6.6.1, with the potentials In_d, Ga_d_GW, Zn, O and H, at 450 eV, in a periodic amorphous cell of about 72 metal atoms, made self-consistent at the one k-point (¼, ¼, ¼). Each run begins with a rough one in PBEsol, which in a charged cell gives a BRMIX warning, as it starts from neutral atoms. Every run is a single point at a structure that r²SCAN relaxed in our DFT code, in a cell that a learned potential had quenched. A defect's structure is a minimum from a search about one site. It needn't be the lowest there, nor its charge the stable one. The cell has one defect for about 100 O, and a uniform background cancels any charge. Its O are matched to the perfect film's by the least movement, which also names any vacant site, and a distance from the defect is from the nearest of that site and its H. r²SCAN and LAK are meta-GGAs, and HSE06 is a screened hybrid. A shift is a core electron's binding energy, as XPS sees it, less its element's mean in the perfect cell. An initial-state shift has no hole, and is that of the depth of r²SCAN's 1s level, for the metals too. A shift with the hole comes from the cost in total energy of taking an electron from one atom's O 1s, In 3d, Ga 2p or Zn 2p shell and out of the cell, while the valence electrons relax, without spin, and the atoms and the other core electrons are held. That cost less the 1s level's depth is set against its mean over eight O, or two atoms of that metal, drawn at random from the perfect cell, and the difference is added to the initial-state shift. A defect's cell is aligned with the perfect one on the levels of the half of the atoms that lie furthest from the defect. The atoms described are any hydroxyl's O, the nearest metal to any H on metal and, where electrons are trapped, the nearby metal or pair of metals whose spheres gain most s electrons in r²SCAN. Beside an H, those must also match the metals that hold the electrons in our DFT code. If that leaves no O or no metal, the most changed one is added, which is that within 4 Å whose 1s level the defect moves most, up or down. In, Ga and Zn count as bonded to O within 2.65, 2.35 and 2.5 Å, and to H within 2.45, 2.2 and 2.25, and H to O within 1.3.", "film's_making": "The film is modelled by 8 cubic, periodic and stoichiometric cells of 174 atoms, with no surface and no hydrogen of their own. A learned potential cooled each from a melt, at 10 K/ps from 1,900 to 700 K, at no pressure. r²SCAN relaxed the cells to zero pressure, though a cube keeps a shear stress of about 1 GPa, and aged them: it put a vacancy (neutral, and +2) or a proton at each O, or a hydride beside each metal atom, relaxed, undid that and relaxed again, and kept any form that was over 0.04 eV lower with no O–O or metal–metal bond. A wider search can still find lower ones. A sputtered or ALD film isn't made so, and its structure may differ.", "known_errors": "An initial-state shift can have the wrong sign beside a defect: in our first 450 or so defects, r²SCAN's hole added 0.4 to 1.0 eV at a hydroxyl, and took 0.3 to 1.0 eV from a metal with trapped electrons, 0.2 ± 0.1 from a hydride's metal and 0.1 ± 0.2 from an O beside a vacancy. Beside a charged defect that was alone, with no free carriers, the shifts would be roughly 0.2 eV higher for each positive charge and lower for each negative one, which can be 100% of them, and that isn't added. The few drawn atoms leave the zero of the shifts with a hole unsure by about 0.04 eV, or 8% of a shift of 0.5 eV. In five defects' cells, a cutoff of 600 eV or four k-points moved r²SCAN's shifts by at most 0.01 eV, or 2% of their mean size. Between gases, such shifts were within about 5% of those of PySCF with all electrons, though each metal had only two or three gases. No larger cell was tried, and no second code has repeated a film.", "lab_check": "Against hydroxyls' measured O 1s shifts in eight crystalline hydroxides and oxyhydroxides, r²SCAN's were 14% (0.16 eV) off on average, mostly too small, which passes our bar of 25%. LAK's and HSE06's were 12% off. In amorphous InGaZnO₄, ZnGa₂O₄ and ZnAl₂O₄, seven separations of O 1s from a metal's line, less the same in that metal's own oxide, were 92% (0.23 eV) off in r²SCAN, which misses that bar, though the sources themselves scatter by 0.1 to 0.3 eV. The shifts of metal–metal bonds in GaSe and InSe had the right sign and were 33% too small, but are too few for a test. No shift at a vacancy or a hydride was checked.", "series": "XPS shifts: oxygen vacancies in amorphous In–Ga–Zn oxide (In:Ga:Zn = 2:3:1)", "cell": {"name": "cell 2, site 158", "atoms_with_no_defect": "In24 Ga36 Zn12 O102", "side_Å": 12.98, "film's_density_g/cm³": 5.81}, "charge": "0", "metals_about_the_vacant_site_in_the_perfect_film": "In2Ga", "atoms_within_4_Å_of_the_defect_or_described_below,_by_their_numbers_in_this_cell,_xyz_in_Å": "the vacant site: 0.00 0.00 0.00; In 23: -1.13 -1.40 1.27; In 1: 2.28 0.45 -0.16; O 97: -1.86 0.67 1.48; O 127: 1.54 -0.82 -1.77; O 150: -1.66 1.52 -1.26; O 78: 2.18 -0.31 1.76; Ga 43: -1.86 2.20 0.47; In 4: -2.54 -0.36 -1.47; O 151: -0.56 -3.18 -0.11; O 133: -0.42 3.22 0.89; O 144: -2.86 -1.79 -0.06; Zn 65: -0.38 -2.62 -2.10; O 146: 2.14 -2.85 0.40; O 72: 2.81 2.04 -1.31; O 87: -1.75 -1.51 -2.98; Ga 30: 2.55 -2.47 -1.36; Ga 24: -1.14 2.57 -2.68; O 131: 1.13 2.08 3.18; O 160: 3.80 -1.13 -0.43", "about_this_form": ["In r²SCAN this form's highest filled level lies over the conduction edge or within 0.3 eV of it, so in a larger cell the band may take its electrons."], "atoms": [{"line": "O 1s of atom 78", "is": "the most changed O within 4 Å", "neighbours_(and_how_many_O_each_metal_has)": "Ga at 1.94 Å (6 O), Ga at 1.97 Å (5 O), In at 2.06 Å (5 O)", "from_the_defect_Å": 2.81, "in_the_perfect_film": "Ga at 1.90 Å (6 O), Ga at 1.93 Å (5 O), In at 2.10 Å (6 O)", "moved_from_there_Å": 0.11, "initial-state_shift_in_r²SCAN_eV": -0.23, "of_which_the_change_from_the_perfect_film_eV": 0.45, "shift_with_the_hole_eV": {"r²SCAN": -0.54, "LAK": -0.61, "HSE06": -0.58}}, {"line": "In 3d of atom 23", "is": "a metal with a share of the trapped electrons", "neighbours": "O at 2.19, 2.21, 2.22 and 2.33 Å; nearest metal In at 3.25 Å", "from_the_defect_Å": 2.2, "in_the_perfect_film": "O at 2.13, 2.14, 2.14, 2.14 and 2.19 Å; nearest metal Ga at 3.08 Å", "moved_from_there_Å": 0.17, "s_electrons_gained_in_r²SCAN": 0.2, "initial-state_shift_in_r²SCAN_eV": 0.17, "of_which_the_change_from_the_perfect_film_eV": -0.29, "shift_with_the_hole_eV": {"r²SCAN": -1.17, "LAK": -1.16, "HSE06": -1.38}}], "other_atoms_within_4_Å": {"columns": "the atom (and its neighbours), its distance from the defect in Å, its initial-state shift in r²SCAN, and the change in that from the perfect film, in eV", "rows": ["In 1 (5 O, was 6 O) 2.33 0.36 0.42", "O 97 (InGa2) 2.48 0.02 -0.01", "O 127 (InGa2, was InGa2Zn) 2.48 0.40 0.22", "O 150 (InGa2) 2.58 0.70 0.13", "Ga 43 (4 O) 2.92 0.22 0.24", "In 4 (4 O) 2.96 0.38 -0.04", "O 151 (In2GaZn) 3.24 0.21 -0.32", "O 133 (InGa2) 3.36 -0.40 -0.21", "O 144 (In3) 3.38 -0.15 -0.07", "Zn 65 (4 O, was 5 O) 3.38 0.40 -0.14", "O 146 (Ga3) 3.59 -0.16 -0.01", "O 72 (In2Ga) 3.71 -0.03 0.12", "O 87 (InGaZn) 3.77 0.54 -0.04", "Ga 30 (5 O) 3.81 0.43 0.06", "Ga 24 (4 O) 3.88 0.22 0.03", "O 131 (Ga2Zn) 3.96 -0.38 0.18", "O 160 (In2Ga2) 3.99 0.35 0.14"]}, "initial-state_shifts_in_r²SCAN_of_the_cell's_101_O": {"mean_change_from_the_perfect_film_of_the_12_within_4_Å_eV": 0.05, "greatest_eV": {"here": 0.93, "at_the_same_sites_in_the_perfect_film": 1.0}, "number_over_+0.8_eV": {"here": 1, "at_the_same_sites_in_the_perfect_film": 1}}, "mean_seconds_for_one_hole_on_16_vCPUs,_with_the_last_two_starting_from_r²SCAN's_orbitals": {"the start in PBEsol": 252, "r²SCAN": 442, "LAK": 543, "HSE06": 2989}, "run_times": ["r²SCAN ground state, with core levels and field gradients, in VASP, 2 runs (173 to 174 atoms): 428 to 697 s each on 16 vCPUs (AMD EPYC).", "single points with a core hole in r²SCAN, then LAK, then HSE06, in VASP, 2 runs (173 atoms): 4,146 to 4,310 s each on 16 vCPUs (AMD EPYC, Intel Xeon).", "LAK ground state, with core levels and field gradients, in VASP (173 atoms): 995 s on 16 vCPUs (AMD EPYC).", "HSE06 ground state, with core levels and field gradients, in VASP (173 atoms): 4,255 s on 16 vCPUs (AMD EPYC)."]}